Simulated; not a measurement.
{"formula": "(H3O)2GeF6·2H2O", "space_group": "P2_1/c", "property": "electric field gradients and quadrupole couplings", "method": {"name": "r²SCAN+rVV10", "program": "dft", "known_error": "In our tests on 74 crystals, 83 quadrupole couplings of various elements lay typically 10% from the measured ones, and within 25% four times in five, though small ones can be far off."}, "notes": ["The gradients are for atoms at rest. Vzz is the tensor's principal value of largest size. A coupling is the size of eQVzz/h, for the isotope's tabulated quadrupole moment Q (Stone, IAEA, INDC(NDS)-0833, 2021). A site's number counts its element's sites in the structure's order.", "Our tests had no ²H. Where water or a CH₃, NH₃ or NH₄ group turns, a measured coupling is an average, and can be far smaller.", "The remaining notes are on the crystal's structure and ground state.", "In a crystal of molecules, the gap in r²SCAN+rVV10 was typically 35 to 45% narrower than by G₀W₀ in our tests."], "structure": {"cell": {"a": 6.028, "b": 10.033, "c": 6.417, "beta": 106.49}, "sites": [["Ge", "2a", 0, 0, 0], ["O", "4e", 0.2989, 0.1142, 0.5732], ["O", "4e", 0.3995, 0.7227, 0.2777], ["H", "4e", 0.1792, 0.1168, 0.6512], ["H", "4e", 0.2191, 0.1263, 0.4162], ["H", "4e", 0.2547, 0.7312, 0.7696], ["H", "4e", 0.3987, 0.6425, 0.3639], ["H", "4e", 0.4318, 0.1919, 0.6347], ["F", "4e", 0.0341, 0.604, 0.7393], ["F", "4e", 0.0695, 0.1455, 0.1723], ["F", "4e", 0.298, 0.5212, 0.5205]], "relaxed_in": "r²SCAN+rVV10", "starting_structure": "a guess, made by putting other elements into another crystal's structure, and relaxing or resizing it with learned potentials"}, "values": {"sites": {"Ge": {"Vzz_1e21_V_per_m2": -4.0, "asymmetry": 0.48, "isotope": "73Ge", "quadrupole_coupling_size_MHz": 19.0, "highest_NQR_line_MHz": 3.1}, "O1": {"Vzz_1e21_V_per_m2": -13.2, "asymmetry": 0.37, "Vzz_axis": "at 75° to the line to its nearest atom, an H", "isotope": "17O", "quadrupole_coupling_size_MHz": 8.18, "highest_NQR_line_MHz": 2.39}, "O2": {"Vzz_1e21_V_per_m2": -13.1, "asymmetry": 0.72, "Vzz_axis": "at 81° to the line to its nearest atom, an H", "isotope": "17O", "quadrupole_coupling_size_MHz": 8.08, "highest_NQR_line_MHz": 2.24}, "H1": {"Vzz_1e21_V_per_m2": 3.09, "asymmetry": 0.14, "isotope": "2H", "quadrupole_coupling_size_MHz": 0.214, "highest_NQR_line_MHz": 0.168}, "H2": {"Vzz_1e21_V_per_m2": 2.92, "asymmetry": 0.13, "isotope": "2H", "quadrupole_coupling_size_MHz": 0.202, "highest_NQR_line_MHz": 0.158}, "H3": {"Vzz_1e21_V_per_m2": 3.63, "asymmetry": 0.11, "isotope": "2H", "quadrupole_coupling_size_MHz": 0.251, "highest_NQR_line_MHz": 0.195}, "H4": {"Vzz_1e21_V_per_m2": 3.57, "asymmetry": 0.1, "isotope": "2H", "quadrupole_coupling_size_MHz": 0.247, "highest_NQR_line_MHz": 0.191}, "H5": {"Vzz_1e21_V_per_m2": 0.68, "asymmetry": 0.26, "isotope": "2H", "quadrupole_coupling_size_MHz": 0.047, "highest_NQR_line_MHz": 0.039}, "F1": {"Vzz_1e21_V_per_m2": 11.8, "asymmetry": 0.37}, "F2": {"Vzz_1e21_V_per_m2": 12.5, "asymmetry": 0.26}, "F3": {"Vzz_1e21_V_per_m2": 13.6, "asymmetry": 0.1}}}, "ground_state": {"method": "r²SCAN+rVV10", "program": "dft", "energy_above_hull_meV_per_atom": 0, "magnetic_order": "none"}, "notes_on_the_results": {"notes": ["By Löwdin's projections, O1's p orbital along the axis of Vzz holds 1.91 electrons, and the two across it 1.53 each on average; O2's p orbital along the axis of Vzz holds 1.91 electrons, and the two across it 1.55 each on average. These counts move charge from anions to cations, so they compare only between sites with like neighbours, and to about 0.03 electron. In our tests such counts followed large changes of a gradient, but not always those of about 10%."]}, "run_times": {"this_property": ["r²SCAN+rVV10 single point with electric field gradients (42 atoms, 100 k-points): 6 s on 16 vCPUs (AMD EPYC).", "r²SCAN+rVV10 single point (42 atoms, 100 k-points): 11 s on 16 vCPUs (AMD EPYC).", "Together these used 4.5 vCPU-minutes."]}}